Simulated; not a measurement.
{"formula": "Sc6Ge2PTe3", "space_group": "C2/m", "property": "orbital make-up of the electronic states", "method": {"name": "r²SCAN, with Löwdin's projections of the states", "program": "our DFT code", "known_error": "In our tests on 61 crystals, our DFT code and VASP agreed within 0.05 eV on a centre and 1 point on a share nine times in ten, but another choice of orbitals often changes a share by 10 to 60% of itself, and typically moves a centre by 0.1 eV, or by 0.3 for an early metal's d and 0.7 for a metal's p."}, "notes": ["Our DFT code projects the states on free atoms' orbitals, made orthogonal by Löwdin's method, and our own script averages over energy, so counts and shares are approximate.", "A shell's centre is the mean energy of the middle 80% of its filled states, over all its element's atoms, and its marks are the means around their 10% and 90% points. Its count includes its share of the bonds, so a formally empty shell has one too.", "Energies are from the Fermi level, and states are counted down to −17 eV. A shell may have gaps between its marks, so its centre is a mean and needn't be a level. Weight in a distant band can pull a mark far out, and the centre too.", "Densities of states are of both spins, and are converged to about 5%, except beside narrow peaks and in dips. Those at the Fermi level are averaged over about 0.1 eV, so beside a steep edge they take in its tail.", "The rest of the states lies in shells that aren't named, such as most elements' outer s, or in no orbital, as between the atoms. Most metals' empty p shells aren't projected on, so their neighbours' counts and shares take in part of that weight.", "The d shell of Sc is wide enough to take in part of the neighbours' states, so its weight in the filled states and at the Fermi level can be too high.", "These states are calculated without spin–orbit coupling, which would split Te 5p."], "values": {"filled_shells": {"Sc 3d": {"electrons_per_atom": 1.8, "centre_eV": -2.61, "lower_mark_eV": null, "upper_mark_eV": -0.8}, "Ge 4s": {"electrons_per_atom": 1.5, "centre_eV": -8.55, "lower_mark_eV": -8.9, "upper_mark_eV": -7.1}, "Ge 4p": {"electrons_per_atom": 3.5, "centre_eV": -2.05, "lower_mark_eV": -4.2, "upper_mark_eV": -1.2}, "P 3p": {"electrons_per_atom": 4.2, "centre_eV": -3.31, "lower_mark_eV": -4.7, "upper_mark_eV": -2.2}, "Te 5s": {"electrons_per_atom": 1.7, "centre_eV": -12.2, "lower_mark_eV": -12.8, "upper_mark_eV": -11.0}, "Te 5p": {"electrons_per_atom": 4.7, "centre_eV": -3.81, "lower_mark_eV": -5.2, "upper_mark_eV": -2.2}}, "states_at_the_fermi_level_per_eV_per_atom": 0.24, "mean_states_per_eV_per_atom_in_ranges_from_the_fermi_level": {"−1.5 to 0 eV": 0.31, "−0.3 to 0 eV": 0.18, "0 to 0.3 eV": 0.34, "0 to 1.5 eV": 0.66}, "shares_at_the_fermi_level_percent": {"Sc 3d": 84, "Te 5p": 5, "Ge 4p": 4, "P 3p": 1, "the rest": 6}, "states_at_the_fermi_level_per_eV_per_atom_of_its_element": {"Sc 3d": 0.41, "Ge 4s": 0.002, "Ge 4p": 0.06, "P 3p": 0.029, "Te 5s": 0.001, "Te 5p": 0.046}}, "structure": {"cell": {"a": 6.897, "b": 11.942, "c": 7.05, "beta": 109.04}, "sites": [["Sc", "4i", 0.2587, 0, 0.7852], ["Sc", "8j", 0.2364, 0.1652, 0.2138], ["Ge", "4g", 0, 0.3334, 0], ["P", "2a", 0, 0, 0], ["Te", "2d", 0, 0.5, 0.5], ["Te", "4h", 0, 0.1676, 0.5]], "relaxed_in": "r²SCAN", "starting_structure": "a calculated one from the Alexandria database"}, "ground_state": {"method": "r²SCAN", "program": "our DFT code", "energy_above_hull_meV_per_atom": 18, "magnetic_order": "none"}, "notes_on_the_results": {"notes": ["Part of Sc 3d lies far down, among the s bands, which pull its lower mark down to −6.9 eV, so that isn't given as a value.", "Within 1.5 eV of the Fermi level the density of states, per eV and atom and averaged over about 0.1 eV, is highest (1.41) at the upper end of that range. Within 1.5 eV of the Fermi level it is lowest (0.11) at −0.65 eV."]}, "run_times": {"this_property": ["Our DFT code, r²SCAN single point with density of states (12 atoms, 6×6×6 k-mesh, 1,440-point k-mesh for the density of states): 69 s on 16 vCPUs (AMD EPYC)."]}}